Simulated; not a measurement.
{"material": "amorphous SiO₂/largely crystalline HfO₂ with an oxide layer of 50% Ge and 50% In", "family": "dipole layers between amorphous silica and largely crystalline hafnia", "design": {"dopant": "In", "codopant": "Ge", "share": 50}, "added_cations_1e14_per_cm2": {"Ge": 3.63, "In": 3.63}, "method": "Learned potentials made this structure. NEP89 quenched the two films, and PET-MAD relaxed them, and then, with every mass set to 25 u, melted the middle of the stack at 5000 K, held it at 3200 K for 4.5 ps, cooled it to 1400 K in 9 ps and then to 100 K, and relaxed it. r²SCAN at 500 eV (PAW, Γ point, dipole correction) then relaxed it for up to 12 steps, towards 0.12 eV/Å. Atoms tagged 0 stayed where the potentials put them, and those tagged 2 moved as one body. The undoped stacks' and crystalline oxides' values were calculated beforehand in the DFT code, with the same PAW files. A threshold shift is the vacuum step of a blank, which is the same stack with a layer of HfO₂, less this stack's.", "check_against_measurements": "This method missed its check: for six elements, differences between mean shifts were 0.32 V off, where 0.25 was allowed and predicting no change gives 0.44. That supports a large change's direction, and not its size. The other quantities are unchecked. No measured shift was compared for Ge. No measured shift was compared for In.", "limits": "There is no silicon channel, gate metal or fixed charge, and the layer was put at the interface by hand. The potentials have no explicit long-range electrostatics. PET-MAD's energies favour large dipoles more than r²SCAN's do, so it probably exaggerates differences between layers. The slab's free faces can set its gap. The melt's height is fixed by an assumed volume for each oxide, which the added thickness mostly repeats.", "note": "This is one small glass. Its step scatters from glass to glass by 0.6 to 1.2 V, depending on the layer, so only the mean of many is a prediction. A state's shares are as the DFT code divides it among the atoms, and another division would give other shares.", "zero_of_the_shifts": "The blank only adds HfO₂ to HfO₂, which should shift nothing, yet its vacuum step lies 0.26 ± 0.05 V from that of the stack with no layer, for an unknown cause. So the zero of these shifts is unsure by about that much, and those from the blank were mostly more negative than the measured ones. This layer's mean shift is negative from the blank and positive from the stack with no layer, so the calculation doesn't show which way it moves a threshold.", "threshold_shift_of_all_cells_V": {"mean": -0.031, "standard_error": 0.067, "cells": 126, "mean_from_the_stack_with_no_layer": 0.234}, "r2SCAN": {"vacuum_step_hafnia_less_silica_eV": -0.97, "slab_gap_eV": 2.966, "highest_filled_state_shares": {"Si": 0.0, "O": 0.95, "Hf": 0.05, "Ge": 0.0, "In": 0.0}, "lowest_empty_state_shares": {"Si": 0.02, "O": 0.54, "Hf": 0.08, "Ge": 0.04, "In": 0.32}, "threshold_shift_V": -0.403, "largest_force_left_eV_per_angstrom": 0.256, "dopants": {"Ge": {"effective_coordination_number": 3.99, "oxygen_bond_angstrom": 1.75, "share_of_its_oxygens_on_Si": 0.4, "share_of_its_oxygens_on_Hf": 0.47}, "In": {"effective_coordination_number": 4.92, "oxygen_bond_angstrom": 2.155, "share_of_its_oxygens_on_Si": 0.24, "share_of_its_oxygens_on_Hf": 0.82}}, "Si_O_Si_bridges": 44, "oxygens_on_one_Si": 9, "O_O_bonds": 0}, "structure_from_the_learned_potentials": {"cell_angstrom": [10.5, 10.5, 29.0], "elements": "Si Si Si O Si O Si O O O O Si Si Si Si O O Si O Si Si O O Si O Si O O Si O O Si O Si O Si Si O Si Si Si O O O O O O O O Si O O O O Si O O O O O O O O O O O O O O O O O O Hf Hf O O O O O O O O O Hf O O O O O O O O Hf O O O Hf O Hf O O Hf O Hf Hf Hf O O O Hf O O Hf Hf O O Hf O O Hf Hf O O O Hf Hf O O Hf Hf O Hf O O O O Hf Hf O O Hf O O O O Ge O In O O Ge O O O O O O Ge In O In In O O Ge", "tags": "1011110001110111010111011010011010000100011100000101010010010000010101112111121121112221222121112212112211222222221122221121211112112121121212211111111111111111111111", "positions_angstrom": [[2.88, 6.124, 11.389], [4.583, 10.281, 6.135], [5.676, 5.73, 11.063], [1.953, 1.877, 12.132], [10.247, 0.14, 16.042], [8.355, 4.069, 10.084], [7.96, 3.932, 8.521], [3.571, 0.845, 5.377], [2.392, 4.998, 7.639], [1.119, 3.616, 13.799], [5.792, 6.642, 9.726], [8.474, 6.602, 11.981], [2.43, 1.911, 5.894], [1.403, 8.81, 11.57], [5.362, 2.539, 10.478], [2.791, 0.861, 9.779], [4.439, 0.126, 7.738], [1.478, 3.422, 12.247], [9.932, 1.533, 7.394], [9.25, 3.86, 11.414], [8.173, 1.211, 11.218], [4.404, 6.23, 11.949], [4.771, 2.489, 8.916], [2.977, 0.903, 11.378], [5.613, 7.432, 14.136], [3.667, 1.329, 8.54], [3.053, 6.344, 9.791], [2.744, 3.464, 5.466], [8.448, 7.494, 6.692], [8.992, 7.158, 10.532], [1.928, 7.309, 11.961], [3.612, 7.319, 6.422], [2.467, 4.624, 11.814], [7.721, 10.218, 5.954], [0.664, 5.128, 5.773], [2.115, 6.365, 8.471], [6.062, 6.389, 8.161], [8.682, 2.49, 12.099], [2.249, 4.91, 6.014], [8.604, 1.15, 8.247], [9.87, 1.815, 5.79], [5.56, 4.115, 10.804], [0.576, 8.705, 10.14], [8.303, 10.396, 12.158], [9.361, 3.34, 5.452], [0.924, 1.578, 5.325], [7.606, 2.42, 8.062], [9.434, 7.773, 7.97], [8.337, 8.736, 5.652], [10.122, 7.543, 9.426], [4.711, 6.505, 7.3], [3.472, 8.836, 15.652], [7.852, 10.403, 7.566], [5.512, 5.288, 16.63], [9.651, 4.77, 6.196], [9.295, 4.494, 7.768], [0.63, 6.324, 9.11], [6.132, 10.405, 5.608], [3.072, 6.178, 5.366], [6.94, 6.135, 11.95], [4.128, 8.732, 5.836], [7.008, 7.414, 7.386], [8.808, 6.131, 5.862], [6.715, 4.896, 8.15], [2.352, 7.602, 7.432], [1.211, 7.321, 16.957], [8.712, 0.802, 5.21], [2.684, 9.826, 11.691], [2.51, 1.845, 7.521], [8.976, 0.93, 9.816], [7.512, 5.516, 15.023], [0.297, 3.554, 11.143], [8.563, 1.708, 23.716], [3.282, 6.88, 19.688], [8.568, 10.332, 19.524], [7.251, 5.132, 20.038], [0.41, 9.387, 12.707], [8.533, 3.459, 21.762], [6.63, 0.194, 14.434], [1.85, 5.613, 19.049], [0.878, 8.694, 23.79], [4.409, 8.684, 20.131], [5.065, 3.851, 13.828], [4.086, 3.48, 18.356], [4.687, 5.196, 22.246], [8.566, 8.701, 23.726], [8.53, 10.448, 21.77], [1.901, 2.872, 16.496], [5.807, 3.45, 21.95], [3.317, 1.701, 23.728], [8.536, 6.959, 21.76], [4.448, 1.259, 20.173], [0.563, 6.953, 21.961], [1.881, 3.377, 18.49], [3.224, 6.091, 15.275], [9.75, 5.647, 19.971], [3.318, 8.692, 23.716], [7.277, 6.95, 23.342], [10.451, 3.517, 18.549], [9.943, 5.205, 22.247], [6.725, 2.92, 18.856], [3.952, 7.409, 17.835], [7.271, 3.454, 23.342], [3.284, 6.93, 21.768], [8.023, 6.964, 19.764], [2.848, 10.377, 19.745], [9.943, 8.7, 22.259], [3.277, 10.453, 21.771], [3.278, 3.441, 21.762], [3.316, 5.188, 23.722], [9.944, 1.702, 22.254], [0.876, 1.703, 23.784], [0.874, 5.202, 23.78], [7.274, 10.452, 23.35], [5.616, 8.885, 18.476], [7.136, 8.87, 19.87], [0.555, 3.452, 21.964], [2.028, 10.448, 23.36], [6.128, 8.698, 23.774], [0.556, 10.45, 21.976], [8.687, 3.676, 19.479], [5.087, 5.564, 14.741], [6.122, 5.201, 23.772], [7.392, 2.589, 15.617], [8.564, 5.209, 23.713], [5.239, 9.204, 14.731], [5.161, 1.766, 18.432], [9.212, 0.12, 17.347], [9.179, 1.659, 20.04], [2.026, 6.944, 23.353], [0.387, 7.14, 18.768], [7.963, 4.694, 17.62], [4.686, 1.702, 22.252], [1.831, 8.452, 19.53], [6.124, 1.707, 23.775], [1.908, 1.507, 19.183], [9.724, 8.668, 20.025], [4.694, 8.696, 22.25], [5.792, 4.797, 18.567], [5.802, 10.451, 21.966], [6.392, 6.94, 18.448], [2.027, 3.448, 23.351], [5.809, 6.946, 21.951], [4.592, 5.445, 20.086], [4.404, 1.707, 11.538], [1.214, 10.254, 16.478], [9.261, 9.387, 13.23], [9.242, 5.206, 12.32], [7.452, 6.898, 16.565], [9.885, 4.293, 15.741], [6.698, 1.642, 10.697], [2.855, 7.35, 16.404], [9.005, 7.339, 17.927], [6.381, 8.829, 16.456], [8.649, 7.754, 13.11], [4.939, 1.474, 16.4], [6.754, 0.254, 18.345], [4.004, 10.295, 18.078], [0.572, 3.099, 15.362], [5.416, 1.978, 14.365], [3.99, 0.386, 14.169], [3.054, 0.474, 16.078], [7.395, 0.562, 16.314], [10.212, 1.573, 15.264], [9.343, 9.716, 14.965], [8.152, 4.123, 15.951]]}, "structure_after_r2SCAN": {"cell_angstrom": [10.5, 10.5, 29.0], "elements": "Si Si Si O Si O Si O O O O Si Si Si Si O O Si O Si Si O O Si O Si O O Si O O Si O Si O Si Si O Si Si Si O O O O O O O O Si O O O O Si O O O O O O O O O O O O O O O O O O Hf Hf O O O O O O O O O Hf O O O O O O O O Hf O O O Hf O Hf O O Hf O Hf Hf Hf O O O Hf O O Hf Hf O O Hf O O Hf Hf O O O Hf Hf O O Hf Hf O Hf O O O O Hf Hf O O Hf O O O O Ge O In O O Ge O O O O O O Ge In O In In O O Ge", "tags": "1011110001110111010111011010011010000100011100000101010010010000010101112111121121112221222121112212112211222222221122221121211112112121121212211111111111111111111111", "positions_angstrom": [[2.778, 6.134, 11.315], [4.583, 10.281, 6.135], [5.605, 5.793, 11.02], [1.798, 1.906, 11.871], [9.77, 0.41, 15.799], [8.226, 4.067, 10.092], [7.96, 3.932, 8.521], [3.571, 0.845, 5.377], [2.392, 4.998, 7.639], [0.852, 3.65, 13.512], [5.751, 6.708, 9.7], [8.407, 6.56, 11.953], [2.43, 1.911, 5.894], [1.316, 8.807, 11.53], [5.339, 2.617, 10.439], [3.052, 0.816, 9.914], [4.439, 0.126, 7.738], [1.344, 3.43, 11.998], [9.932, 1.533, 7.394], [9.17, 3.836, 11.369], [8.113, 1.197, 11.181], [4.3, 6.271, 11.911], [4.771, 2.489, 8.916], [3.033, 0.883, 11.623], [5.32, 7.822, 13.816], [3.667, 1.329, 8.54], [3.081, 6.385, 9.751], [2.744, 3.464, 5.466], [8.448, 7.494, 6.692], [8.952, 7.062, 10.496], [1.776, 7.268, 11.88], [3.612, 7.319, 6.422], [2.374, 4.618, 11.636], [7.721, 10.218, 5.954], [0.664, 5.128, 5.773], [2.115, 6.365, 8.471], [6.062, 6.389, 8.161], [8.697, 2.439, 12.068], [2.249, 4.91, 6.014], [8.604, 1.15, 8.247], [9.87, 1.815, 5.79], [5.53, 4.198, 10.748], [0.457, 8.722, 10.124], [8.168, 10.331, 12.046], [9.361, 3.34, 5.452], [0.924, 1.578, 5.325], [7.606, 2.42, 8.062], [9.434, 7.773, 7.97], [8.337, 8.736, 5.652], [10.088, 7.513, 9.424], [4.711, 6.505, 7.3], [2.935, 9.267, 15.123], [7.852, 10.403, 7.566], [4.975, 5.811, 16.24], [9.651, 4.77, 6.196], [9.295, 4.494, 7.768], [0.637, 6.324, 9.122], [6.132, 10.405, 5.608], [3.072, 6.178, 5.366], [6.844, 6.212, 11.918], [4.128, 8.732, 5.836], [7.008, 7.414, 7.386], [8.808, 6.131, 5.862], [6.715, 4.896, 8.15], [2.352, 7.602, 7.432], [0.638, 7.735, 16.456], [8.712, 0.802, 5.21], [2.624, 9.734, 11.622], [2.51, 1.845, 7.521], [8.956, 0.928, 9.808], [6.974, 5.81, 14.625], [0.18, 3.635, 10.892], [7.865, 2.195, 23.258], [2.624, 7.367, 19.235], [7.91, 10.798, 19.123], [6.613, 5.596, 19.58], [0.342, 9.412, 12.69], [7.835, 3.946, 21.304], [6.17, 0.526, 13.997], [1.202, 6.082, 18.599], [0.181, 9.181, 23.332], [3.739, 9.164, 19.677], [4.559, 4.177, 13.625], [3.472, 3.919, 17.864], [3.99, 5.683, 21.788], [7.869, 9.188, 23.268], [7.832, 10.934, 21.312], [1.32, 3.158, 16.186], [5.11, 3.937, 21.492], [2.62, 2.188, 23.27], [7.838, 7.445, 21.303], [3.83, 1.722, 19.676], [-0.135, 7.44, 21.503], [1.254, 3.824, 18.12], [2.744, 6.554, 14.794], [9.101, 6.112, 19.52], [2.621, 9.178, 23.258], [6.579, 7.436, 22.885], [9.835, 3.968, 18.097], [9.245, 5.692, 21.79], [6.077, 3.369, 18.404], [3.325, 7.891, 17.381], [6.574, 3.941, 22.884], [2.586, 7.417, 21.31], [7.384, 7.437, 19.311], [2.203, 10.84, 19.276], [9.245, 9.186, 21.801], [2.58, 10.94, 21.314], [2.581, 3.928, 21.305], [2.619, 5.674, 23.264], [9.246, 2.189, 21.797], [0.178, 2.189, 23.327], [0.176, 5.689, 23.322], [6.577, 10.938, 22.892], [4.987, 9.343, 18.04], [6.475, 9.337, 19.442], [-0.142, 3.939, 21.506], [1.33, 10.935, 22.902], [5.43, 9.184, 23.316], [-0.141, 10.936, 21.518], [8.06, 4.134, 19.031], [4.605, 5.946, 14.321], [5.424, 5.688, 23.314], [6.88, 2.909, 15.237], [7.866, 5.696, 23.255], [4.76, 9.559, 14.262], [4.533, 2.208, 17.92], [8.671, 0.472, 17.033], [8.534, 2.139, 19.599], [1.329, 7.431, 22.895], [-0.244, 7.582, 18.271], [7.43, 5.076, 17.178], [3.989, 2.188, 21.794], [1.16, 8.908, 19.043], [5.427, 2.194, 23.317], [1.255, 1.993, 18.872], [9.052, 9.123, 19.57], [3.997, 9.182, 21.792], [5.144, 5.244, 18.166], [5.104, 10.938, 21.508], [5.754, 7.405, 18.032], [1.329, 3.935, 22.893], [5.111, 7.433, 21.494], [3.907, 5.905, 19.632], [4.392, 1.968, 11.601], [0.751, 10.644, 16.294], [9.165, 9.367, 13.108], [9.103, 5.141, 12.32], [6.816, 7.268, 16.123], [9.364, 4.558, 15.211], [6.656, 1.693, 10.683], [2.29, 7.788, 15.92], [8.373, 7.762, 17.451], [5.803, 9.285, 16.051], [8.643, 7.711, 13.063], [4.33, 1.796, 15.823], [6.148, 0.72, 17.884], [3.387, 10.765, 17.615], [0.041, 3.32, 15.001], [5.026, 2.292, 13.833], [3.498, 0.691, 13.41], [2.507, 0.844, 15.579], [6.897, 0.894, 15.896], [9.686, 1.783, 14.924], [9.014, 9.83, 14.791], [7.642, 4.452, 15.544]]}, "run_times": ["melt and quench of 2 cells with the learned potential PET-MAD, 64 runs (166 atoms): 2,093 to 8,731 s each on 4 vCPUs (AMD EPYC, Intel Xeon).", "r²SCAN relaxation, 128 runs (166 atoms): 123 to 1,197 s each on 16 vCPUs (AMD EPYC, Intel Xeon).", "HSE06 single point, 4 runs (166 atoms): 577 to 977 s each on 16 vCPUs (AMD EPYC, Intel Xeon)."]}